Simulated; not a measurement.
{"layers_of": "NH2", "formula": "H2N", "series": "Only the coverage changes.", "face": "HfN(100)", "about": "Part of a network of reactions for the thermal atomic layer deposition of HfN on itself. The slab was cut from the crystal at rev-vdW-DF2's lattice (a = 4.529 Å), and is 6.9 Å thick, with its lowest 50% of atoms held and Hf and N outermost. In rev-vdW-DF2 it had the lowest surface energy of 6 endings with the film's own formula, of 6 low-index faces that aren't polar, each in its smallest cell. In rev-vdW-DF2's tests of this slab with Cl, CO and an adatom, a finer k-mesh than the energies' moved an energy of adsorption by up to 0.02 eV (1.1%), a wider cell (where the site was the same) by 0.01 eV (0.6%), and more held layers by 0.07 eV (3.0%), where the percentages are of those energies' mean size. Its low work function can bring the program's warning of density in the vacuum, but 7.5 Å more vacuum moved the energies of NH₃, NH₂ and Br by at most 0.001 eV (0.1% of their binding). Vibrations are taken on a rigid slab, so by the reduced mass the stretch of a bond to one of its N, other than H's, can be a quarter or more too low.", "method": "Plane-wave PAW DFT in our DFT code. rev-vdW-DF2 made the structures and vibrations, from starts that learned potentials proposed, and r²SCAN+rVV10, optB88-vdW and RPBE are single points on those structures. optB88-vdW is close kin to rev-vdW-DF2, so their agreement shows little. RPBE has no dispersion, so it binds large fragments too weakly, to the slab and to each other. A star marks what is adsorbed. Energies are electronic, with no zero-point energy unless they say so. PET-MAD ran with D3 dispersion. The slab is Hf40N40, with its lowest 40 atoms held, in a cell of 1.03 nm² by 22.5 Å, with a dipole correction. Its k-mesh is 2×2 shifted for structures and 3×3 for energies, which are extrapolated from a Gaussian smearing of 0.2 eV. Each energy had a search for lower electronic states. rev-vdW-DF2's also tested for a magnet, and the other methods have spin only where it found one. Each layer is the lowest that was found with every copy whole and touching the slab, and with no atom of the slab over about 1.8 Å from its site. It has to repeat with the cell, so an order that doesn't fit is missed. Copies may not come within bonding distance, of about 1.25 single bonds, except by metal, Si or B atoms, or as bare P. Nothing here tests a layer against breaking up, or against a compound of the film.", "known_errors": ["Against 9 binding energies of H, O and small molecules on Ru, Rh and Ir, derived from measurements, the mean absolute error was 0.33 eV (29% of the mean size) in rev-vdW-DF2, 0.49 (43%) in r²SCAN+rVV10, 0.33 (29%) in optB88-vdW and 0.29 (25%) in RPBE. In rev-vdW-DF2, all of them were too strong. RPBE's error is mostly that of NH₃ and two alkanes, which it binds too weakly or not at all. In rev-vdW-DF2, 7 differences between them of over 0.2 eV (0.61 on average) were 25% off, and 100% had the right sign. So rev-vdW-DF2 missed our pass mark (0.2 eV and 25%, with differences under 50% off and 85% right in sign). Trends between faces are barely tested. No measured case had a halogen, a precursor or a large ligand, or was on Mo or a compound.", "Against the 7 densest layers seen in vacuum on Ru and Rh, the mean absolute error was 0.10 of a layer (17% of the mean size) in rev-vdW-DF2, 0.14 (23%) in r²SCAN+rVV10, 0.10 (17%) in optB88-vdW and 0.08 (14%) in RPBE. Ours end where one more molecule binds by under 30 kT, partly at assumed temperatures, and Cl's and Br's were 56% and 31% too dense in rev-vdW-DF2, though slow sticking may limit the measured ones. Against 2 measured falls of binding with coverage on Ru, the mean absolute error was 0.18 eV (41% of the mean size) in rev-vdW-DF2, 0.15 (34%) in r²SCAN+rVV10, 0.18 (40%) in optB88-vdW and 0.07 (16%) in RPBE. So rev-vdW-DF2 met our pass mark (20% in the layers, and 0.2 eV and 50% in the falls). No measured case was of a large ligand, or on Mo or a compound.", "For 42 random fragments and faces, a search twice as long from another seed differed by 0.010 eV a copy on average over 216 counts (4% of their mean change with coverage), and 0.24 at worst, where no atom of the slab had moved by over 0.8 Å. Where one had, it was 0.037 eV a copy on average over 69 counts (11% of their mean change with coverage), and 0.23 at worst.", "In 54 random cases with no spin in the narrower cells, VASP's r²SCAN+rVV10 gave the changes in a copy's mean energy with coverage within 0.011 eV of this program's on average (2.4% of their mean size), and 0.05 eV at worst."], "search": "At each count the learned potential PET-MAD began 80 to 112 relaxations, of ordered and random arrangements and of changes to the lowest. Another learned potential also ranked the lowest, with short anneals. DFT relaxed up to 4 of each count, and a lower one may exist.", "reaction": "NH3(g) → NH2* + 0.5 H2(g)", "how_to_read": "A further copy's energy is the mean for those added since the row before. Structures have z from the clean slab's highest atom. Distances between copies leave out H. Only the last listed copy vibrates, with everything else still, and it needn't be a typical one.", "clean_face_in_rev-vdW-DF2": {"sides_Å": [[10.13, 0.0], [0.0, 10.13]], "repeats_of_its_smallest_cell": 10, "work_function_eV": 2.87, "highest_atoms_Å": "Hf 6.09 7.09 -2.32; Hf 7.10 4.05 -2.32; Hf 8.11 1.01 -2.32; Hf 3.05 6.08 -2.32; Hf 4.06 3.04 -2.32; Hf 5.07 0.00 -2.32; Hf 0.01 5.06 -2.32; Hf 1.02 2.03 -2.32; Hf 2.03 9.12 -2.32; Hf 9.12 8.10 -2.32; N 7.10 9.12 -2.30; N 8.11 6.08 -2.30; N 9.13 3.04 -2.30; N 4.06 8.10 -2.30; N 5.07 5.06 -2.30; N 6.09 2.03 -2.30; N 1.02 7.09 -2.30; N 2.03 4.05 -2.30; N 3.05 1.01 -2.30; N 0.01 0.00 -2.30; Hf 7.10 9.11 -0.14; Hf 8.11 6.08 -0.14; Hf 9.12 3.04 -0.14; Hf 4.06 8.10 -0.14; Hf 5.07 5.06 -0.14; Hf 6.09 2.02 -0.14; Hf 1.02 7.09 -0.14; Hf 2.03 4.05 -0.14; Hf 3.05 1.01 -0.14; Hf 0.01 0.00 -0.14; N 6.09 7.09 0.00; N 7.10 4.05 0.00; N 8.11 1.01 0.00; N 3.05 6.08 0.00; N 4.06 3.04 0.00; N 5.07 0.00 0.00; N 0.01 5.06 0.00; N 1.02 2.02 0.00; N 2.04 9.11 0.00; N 9.13 8.10 0.00"}, "layers": [{"copies": 1, "per_nm²": 1.0, "each_further_copy_eV": {"rev-vdW-DF2": -1.13, "r²SCAN+rVV10": -1.34, "optB88-vdW": -1.25, "RPBE": -0.69, "range": "0.65 eV, 59% of their mean size (0.21 eV without RPBE)", "signs": "agree"}, "in_rev-vdW-DF2": {"copies_by_their_bonds": {"N to 2 Hf": 1}, "bonds_to_the_slab_Å": {"N–Hf": "2.35"}, "mean_bader_charge_e": -0.66, "work_function_eV": 2.83, "largest_move_of_a_slab_atom_Å": 0.18, "the_last_copy's_wavenumbers_cm-1": "210 226 387 571 689 747 1486 3316 3413", "structure_Å": "N 3.55 4.56 1.80; H 3.29 5.34 2.41; H 3.81 3.77 2.41"}}, {"copies": 4, "per_nm²": 3.9, "each_further_copy_eV": {"rev-vdW-DF2": -1.23, "r²SCAN+rVV10": -1.46, "optB88-vdW": -1.36, "RPBE": -0.82, "range": "0.64 eV, 53% of their mean size (0.23 eV without RPBE)", "signs": "agree"}, "mean_of_all_copies_eV": {"rev-vdW-DF2": -1.21, "r²SCAN+rVV10": -1.43, "optB88-vdW": -1.34, "RPBE": -0.78}, "in_rev-vdW-DF2": {"copies_by_their_bonds": {"N to 2 Hf": 3, "N to 1 Hf": 1}, "bonds_to_the_slab_Å": {"N–Hf": "2.10 to 2.35"}, "to_the_nearest_other_copy_Å": "3.58 to 4.58", "mean_bader_charge_e": -0.64, "work_function_eV": 2.73, "largest_move_of_a_slab_atom_Å": 0.27, "the_last_copy_is_bonded": "N to 2 Hf", "the_last_copy's_wavenumbers_cm-1": "221 233 397 603 697 784 1484 3313 3411", "structure_Å": "N 5.12 5.05 2.22; H 5.86 4.68 2.82; H 4.38 5.41 2.83; N 5.60 8.58 1.78; H 5.36 9.33 2.43; H 5.81 7.73 2.32; N 0.51 8.60 1.79; H 1.29 8.87 2.40; H -0.28 8.33 2.40; N 2.59 2.55 1.77; H 3.39 2.90 2.32; H 1.84 2.31 2.43"}}, {"copies": 6, "per_nm²": 5.8, "each_further_copy_eV": {"rev-vdW-DF2": -1.29, "r²SCAN+rVV10": -1.54, "optB88-vdW": -1.43, "RPBE": -0.82, "range": "0.72 eV, 57% of their mean size (0.25 eV without RPBE)", "signs": "agree"}, "mean_of_all_copies_eV": {"rev-vdW-DF2": -1.23, "r²SCAN+rVV10": -1.46, "optB88-vdW": -1.37, "RPBE": -0.79}, "in_rev-vdW-DF2": {"copies_by_their_bonds": {"N to 2 Hf": 4, "N to 1 Hf": 2}, "bonds_to_the_slab_Å": {"N–Hf": "2.09 to 2.35"}, "to_the_nearest_other_copy_Å": "3.27 to 3.61", "mean_bader_charge_e": -0.63, "work_function_eV": 2.73, "largest_move_of_a_slab_atom_Å": 0.36, "the_last_copy_is_bonded": "N to 2 Hf", "the_last_copy's_wavenumbers_cm-1": "228 247 406 614 686 765 1484 3327 3422", "structure_Å": "N 1.56 5.49 1.82; H 2.39 5.68 2.40; H 0.78 5.23 2.44; N 4.99 5.04 2.20; H 5.04 5.84 2.84; H 4.68 4.23 2.74; N 0.46 8.69 1.84; H 1.22 8.95 2.48; H -0.34 8.41 2.41; N 5.62 8.62 1.76; H 5.38 9.39 2.39; H 5.98 7.84 2.33; N 8.09 6.07 2.20; H 7.31 5.66 2.70; H 8.82 6.34 2.87; N 7.57 2.53 1.76; H 7.31 3.35 2.32; H 7.82 1.77 2.40"}}, {"copies": 8, "per_nm²": 7.8, "each_further_copy_eV": {"rev-vdW-DF2": -1.35, "r²SCAN+rVV10": -1.61, "optB88-vdW": -1.52, "RPBE": -0.96, "range": "0.65 eV, 48% of their mean size (0.26 eV without RPBE)", "signs": "agree"}, "mean_of_all_copies_eV": {"rev-vdW-DF2": -1.26, "r²SCAN+rVV10": -1.5, "optB88-vdW": -1.4, "RPBE": -0.84}, "in_rev-vdW-DF2": {"copies_by_their_bonds": {"N to 2 Hf": 5, "N to 1 Hf": 3}, "bonds_to_the_slab_Å": {"N–Hf": "2.10 to 2.38"}, "to_the_nearest_other_copy_Å": "2.93 to 3.42", "mean_bader_charge_e": -0.62, "work_function_eV": 2.63, "largest_move_of_a_slab_atom_Å": 0.71, "the_last_copy_is_bonded": "N to 2 Hf", "the_last_copy's_wavenumbers_cm-1": "232 279 457 579 670 794 1486 3325 3436", "structure_Å": "N 8.15 6.13 2.20; H 7.93 5.36 2.85; H 8.61 6.86 2.74; N 2.25 7.61 1.92; H 2.34 6.94 2.69; H 1.80 8.45 2.31; N 7.51 2.47 1.83; H 7.85 1.67 2.38; H 7.26 3.22 2.48; N 5.78 8.84 1.92; H 6.11 8.23 2.67; H 5.45 9.72 2.33; N 3.17 1.06 2.20; H 2.93 0.32 2.86; H 3.60 1.83 2.73; N 0.61 3.61 1.82; H 0.89 2.84 2.44; H 0.30 4.40 2.40; N 10.11 10.11 2.20; H 9.48 9.60 2.82; H 10.72 10.70 2.77; N 4.77 6.09 1.89; H 5.65 6.26 2.39; H 4.07 5.78 2.58"}}, {"copies": 10, "per_nm²": 9.7, "each_further_copy_eV": {"rev-vdW-DF2": -0.96, "r²SCAN+rVV10": -1.2, "optB88-vdW": -1.1, "RPBE": -0.35, "range": "0.85 eV, 94% of their mean size (0.24 eV without RPBE)", "signs": "agree"}, "mean_of_all_copies_eV": {"rev-vdW-DF2": -1.2, "r²SCAN+rVV10": -1.44, "optB88-vdW": -1.34, "RPBE": -0.74}, "in_rev-vdW-DF2": {"copies_by_their_bonds": {"N to 2 Hf": 6, "N to 1 Hf": 4}, "bonds_to_the_slab_Å": {"N–Hf": "2.09 to 2.32"}, "to_the_nearest_other_copy_Å": "2.73 to 3.25", "mean_bader_charge_e": -0.6, "work_function_eV": 2.65, "largest_move_of_a_slab_atom_Å": 0.49, "the_last_copy_is_bonded": "N to 2 Hf", "the_last_copy's_wavenumbers_cm-1": "214 339 445 589 702 743 1482 3333 3421", "structure_Å": "N 6.10 2.03 2.17; H 6.48 1.40 2.87; H 5.68 2.84 2.65; N 2.02 4.04 2.17; H 2.44 3.23 2.64; H 1.66 4.69 2.88; N 5.54 8.62 1.87; H 5.72 7.84 2.51; H 5.22 9.42 2.42; N 8.45 9.48 1.91; H 8.50 8.62 2.45; H 8.11 10.19 2.56; N 3.04 0.94 2.18; H 2.36 0.64 2.87; H 3.91 1.24 2.65; N 5.08 5.13 2.18; H 5.76 5.44 2.87; H 4.22 4.84 2.65; N 8.39 4.39 1.89; H 8.98 4.46 2.72; H 7.52 3.92 2.17; N 9.81 6.71 1.91; H 9.76 7.56 2.47; H 10.15 5.98 2.54; N 9.86 1.69 1.89; H 9.26 1.61 2.71; H 10.73 2.15 2.17; N 2.59 7.59 1.87; H 2.91 6.78 2.42; H 2.41 8.37 2.51"}}, {"copies": 12, "per_nm²": 11.7, "each_further_copy_eV": {"rev-vdW-DF2": -0.44, "r²SCAN+rVV10": -0.68, "optB88-vdW": -0.56, "RPBE": 0.26, "range": "0.94 eV, 194% of their mean size (0.24 eV without RPBE)", "signs": "differ, but only by RPBE's"}, "mean_of_all_copies_eV": {"rev-vdW-DF2": -1.08, "r²SCAN+rVV10": -1.31, "optB88-vdW": -1.21, "RPBE": -0.57}, "in_rev-vdW-DF2": {"copies_by_their_bonds": {"N to 2 Hf": 8, "N to 1 Hf": 4}, "bonds_to_the_slab_Å": {"N–Hf": "2.10 to 2.32"}, "to_the_nearest_other_copy_Å": "2.67 to 3.15", "mean_bader_charge_e": -0.59, "work_function_eV": 2.65, "largest_move_of_a_slab_atom_Å": 0.68, "the_last_copy_is_bonded": "N to 2 Hf", "the_last_copy's_wavenumbers_cm-1": "301 380 507 622 717 843 1508 3363 3453", "structure_Å": "N -0.13 6.34 2.03; H 0.24 5.42 2.27; H -0.33 6.83 2.90; N 3.04 1.06 2.17; H 2.29 0.97 2.86; H 3.87 1.45 2.61; N 9.90 1.83 1.94; H 9.34 1.79 2.79; H 10.77 2.32 2.17; N 7.37 7.23 2.03; H 6.44 6.86 2.27; H 7.85 7.43 2.90; N 5.27 8.88 1.94; H 5.31 8.31 2.79; H 4.77 9.75 2.17; N 2.08 4.06 2.17; H 2.47 3.23 2.62; H 2.00 4.81 2.86; N 8.35 4.25 1.94; H 8.91 4.29 2.79; H 7.48 3.75 2.17; N 5.09 5.02 2.17; H 5.83 5.10 2.86; H 4.25 4.63 2.62; N 6.04 2.02 2.17; H 5.65 2.85 2.61; H 6.12 1.27 2.86; N 8.25 9.86 2.03; H 8.46 9.38 2.90; H 7.88 10.78 2.27; N 2.85 7.33 1.94; H 3.35 6.46 2.17; H 2.81 7.89 2.79; N 0.75 8.98 2.03; H 0.27 8.77 2.90; H 1.68 9.34 2.27"}}, {"copies": 13, "per_nm²": 12.7, "mean_of_all_copies_eV": {"rev-vdW-DF2": -0.89, "r²SCAN+rVV10": -1.12, "optB88-vdW": -1.02, "RPBE": -0.36}, "in_rev-vdW-DF2": {"copies_by_their_bonds": {"N to 2 Hf": 10, "N to 1 Hf": 3}, "bonds_to_the_slab_Å": {"N–Hf": "2.12 to 2.35"}, "to_the_nearest_other_copy_Å": "2.52 to 3.16", "mean_bader_charge_e": -0.59, "work_function_eV": 2.5, "largest_move_of_a_slab_atom_Å": 1.05, "the_last_copy_is_bonded": "N to 1 Hf", "the_last_copy's_wavenumbers_cm-1": "244 340 443 502 628 735 1499 3425 3509", "structure_Å": "N 9.40 6.75 2.11; H 9.45 6.18 2.95; H 8.90 7.60 2.35; N 8.18 9.71 1.90; H 8.25 9.14 2.75; H 7.78 10.60 2.20; N 6.08 2.08 2.15; H 6.03 1.32 2.83; H 5.68 2.91 2.59; N 9.86 1.67 1.91; H 10.79 1.92 2.22; H 9.27 1.59 2.74; N 1.44 5.22 2.01; H 0.59 4.75 2.30; H 2.05 5.28 2.82; N 2.99 7.43 2.04; H 2.89 7.95 2.91; H 3.47 6.54 2.26; N 0.73 8.96 2.13; H 0.19 8.88 2.99; H 1.58 9.52 2.34; N 3.17 0.31 2.32; H 3.51 -0.60 2.61; H 3.35 0.95 3.10; N 2.67 2.74 1.80; H 2.11 2.60 2.65; H 3.64 2.83 2.11; N 5.52 8.80 1.83; H 5.65 8.29 2.71; H 5.25 9.75 2.10; N 6.67 5.98 1.92; H 6.28 6.89 2.15; H 6.88 5.48 2.78; N 8.53 4.13 1.89; H 9.13 4.15 2.72; H 7.67 3.65 2.19; N 4.49 4.80 2.41; H 3.64 4.38 2.76; H 4.98 5.22 3.20"}}, {"copies": 14, "per_nm²": 13.6, "mean_of_all_copies_eV": {"rev-vdW-DF2": -0.71, "r²SCAN+rVV10": -0.93, "optB88-vdW": -0.83, "RPBE": -0.16}, "in_rev-vdW-DF2": {"copies_by_their_bonds": {"N to 2 Hf": 10, "N to 1 Hf": 4}, "bonds_to_the_slab_Å": {"N–Hf": "2.12 to 2.29"}, "to_the_nearest_other_copy_Å": "2.56 to 2.68", "mean_bader_charge_e": -0.58, "work_function_eV": 2.76, "largest_move_of_a_slab_atom_Å": 0.82, "the_last_copy_is_bonded": "N to 1 Hf", "the_last_copy's_wavenumbers_cm-1": "248 318 482 534 642 760 1477 3271 3444", "structure_Å": "N 9.90 6.91 2.08; H 10.14 6.35 2.90; H 9.90 7.88 2.39; N 3.57 0.46 2.37; H 3.69 -0.50 2.69; H 3.34 1.04 3.17; N 2.36 2.65 1.83; H 1.53 2.36 2.34; H 3.04 3.00 2.51; N 1.83 5.28 1.83; H 1.33 5.00 2.67; H 2.83 5.38 2.14; N 6.29 0.80 1.83; H 6.79 1.08 2.67; H 5.29 0.69 2.14; N 5.49 8.39 1.93; H 5.33 9.01 2.73; H 6.09 7.62 2.27; N 7.31 6.34 2.52; H 7.89 6.18 3.35; H 6.37 5.97 2.70; N 8.99 4.34 1.88; H 8.43 4.06 2.69; H 9.94 4.47 2.23; N 4.55 5.61 2.37; H 4.42 6.57 2.69; H 4.78 5.04 3.17; N 5.76 3.43 1.83; H 6.59 3.72 2.34; H 5.08 3.08 2.51; N 9.25 1.73 1.88; H 9.82 2.01 2.69; H 8.31 1.61 2.23; N 8.35 9.30 2.08; H 8.35 8.32 2.39; H 8.11 9.85 2.90; N 2.64 7.81 1.93; H 2.03 8.58 2.27; H 2.79 7.19 2.73; N 0.81 9.86 2.52; H 0.23 10.02 3.35; H 1.74 10.24 2.70"}}, {"copies": 15, "per_nm²": 14.6, "mean_of_all_copies_eV": {"rev-vdW-DF2": -0.51, "r²SCAN+rVV10": -0.73, "optB88-vdW": -0.63, "RPBE": 0.05}, "in_rev-vdW-DF2": {"copies_by_their_bonds": {"N to 2 Hf": 12, "N to 1 Hf": 3}, "bonds_to_the_slab_Å": {"N–Hf": "2.12 to 2.42"}, "to_the_nearest_other_copy_Å": "2.43 to 2.69", "mean_bader_charge_e": -0.57, "work_function_eV": 2.67, "largest_move_of_a_slab_atom_Å": 0.92, "the_last_copy_is_bonded": "N to 2 Hf", "the_last_copy's_wavenumbers_cm-1": "342 427 552 698 801 949 1528 3294 3445", "structure_Å": "N 8.80 4.55 1.94; H 8.19 4.36 2.73; H 9.69 4.78 2.34; N 5.29 8.38 1.98; H 5.02 9.06 2.69; H 5.04 7.47 2.38; N 4.40 5.52 2.74; H 5.13 5.65 3.45; H 3.84 4.74 3.09; N 9.77 6.97 2.06; H 9.96 6.44 2.91; H 9.98 7.95 2.33; N 8.19 9.22 2.07; H 8.43 8.25 2.31; H 7.96 9.70 2.94; N 6.02 3.43 1.97; H 7.03 3.40 2.13; H 5.60 3.17 2.86; N 6.07 0.75 1.83; H 6.45 0.99 2.75; H 5.07 0.57 2.02; N 0.72 3.07 1.90; H 0.59 3.50 2.82; H 0.96 2.10 2.08; N 8.80 1.70 1.99; H 7.91 1.24 2.07; H 9.19 1.85 2.92; N 2.56 7.88 1.92; H 1.92 8.61 2.25; H 2.87 7.32 2.72; N 1.82 5.42 1.91; H 1.29 5.24 2.76; H 2.74 5.73 2.24; N 0.60 -0.22 2.55; H 0.01 -0.12 3.38; H 1.53 0.16 2.76; N 3.32 0.37 2.38; H 3.31 -0.60 2.70; H 3.47 0.99 3.18; N 3.14 2.81 1.91; H 2.70 2.70 2.83; H 4.15 2.83 2.03; N 6.86 6.16 2.06; H 6.57 7.12 2.26; H 7.11 5.73 2.95"}}], "denser_layers": "The search stopped once further copies bound over 3.5 eV more weakly than a lone one on PET-MAD. The last rows may lie past any real saturation.", "unevenness": "In rev-vdW-DF2 these counts lie above patches of a thinner and a denser layer: 4 (0.23 eV a cell), 6 (0.18 eV a cell). Either the copies gather into islands, or the denser layer rebuilds the face, or the cell or the search missed a lower arrangement.", "whether_the_methods_agree_on_further_copies": {"margin_eV": 0.05, "on_each_member's_sign": {"agree": 5, "disagree": 1}, "on_each_pair's_order": {"agree": 14, "disagree": 0, "too_close_to_tell": 1}}, "doubts": ["Some of these results are doubtful; see the notes after them."], "notes_on_the_results": {"doubts": ["With 13, 14, 15 in the cell, atoms of the slab move by up to 1.1 Å, which the listed structures don't show. So those energies include a lifting of atoms or a rebuilding of the face, which wasn't searched for itself. They can lie several eV a cell above the lowest, so no further copy's energy is listed between such a row and the next."]}, "run_times": ["a search for a fragment's layers with the learned potential PET-MAD (134 atoms): 5,527 s on 16 vCPUs (Intel Xeon).", "anneals by molecular dynamics, and relaxations with a learned potential, and not DFT, 9 runs (83 to 125 atoms): 95 to 131 s each on one shared H100.", "relaxations with a learned potential, and not DFT, 9 runs (83 to 125 atoms): 1 to 3 s each on one shared H100.", "rev-vdW-DF2 relaxation of a slab in our DFT code, 35 runs (80 to 125 atoms): 41 to 263 s each on 16 vCPUs (AMD EPYC, Intel Xeon).", "rev-vdW-DF2 single point on a slab in our DFT code, with a search for lower electronic states, 11 runs (80 to 125 atoms): 29 to 1,184 s each on 16 vCPUs (AMD EPYC, Intel Xeon).", "r²SCAN+rVV10 single point on a slab in our DFT code, with a search for lower electronic states, 10 runs (80 to 125 atoms): 167 to 399 s each on 16 vCPUs (AMD EPYC, Intel Xeon).", "optB88-vdW single point on a slab in our DFT code, with a search for lower electronic states, 10 runs (80 to 125 atoms): 56 to 164 s each on 16 vCPUs (AMD EPYC, Intel Xeon).", "RPBE single point on a slab in our DFT code, with a search for lower electronic states, 10 runs (80 to 125 atoms): 51 to 408 s each on 16 vCPUs (AMD EPYC, Intel Xeon).", "rev-vdW-DF2 force constants of an adsorbate by finite differences in our DFT code, 9 runs (83 to 125 atoms): 283 to 1,412 s each on 16 vCPUs (AMD EPYC, Intel Xeon)."]}